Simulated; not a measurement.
{"material": "amorphous Ti₀.₅Zr₀.₅O₁.₄₅N₀.₃₆ on GaN", "family": "amorphous insulators on GaN and silicon carbide", "design": {"channel": "GaN", "host": "Zr", "guest": "Ti", "share": 0.5, "nitrogen": 0.2}, "what": "one periodic stack of amorphous Ti₀.₅Zr₀.₅O₁.₄₅N₀.₃₆ and GaN(0001), with two interfaces", "formula": "Ga120Ti20Zr20H18N136O65", "method": "Quenched from the melt with the learned potential PET-MAD, and partly relaxed in r²SCAN with the channel's inner planes held. The barriers use this stack's line-up, HSE06 edges for the channel, and dielectric-dependent PBE0 edges for the vibrating glass. The channel is two mirrored halves, whose backs are capped with hydrogen and face each other across a gap.", "check_against_measurements": {"summary": "Barriers for holes were compared with 18 photoemission values from three groups, mostly of simple oxides on GaN. A change of insulator within one group's values was 0.63 eV off, against 1.03 eV for predicting no change, but among the metal oxides alone it was hardly better than predicting no change. Barriers for electrons failed the same check (1.6 eV off, no better than no change), and oxynitrides, the interface's own dipole and the other properties are unchecked.", "properties": {"barrier for holes": {"bar": "missed, with an error in a change of 0.63 eV, where 0.5 was allowed and predicting no change gives 1.03", "least_change_taken_as_resolved": "0.65 eV"}}, "failed": {"barrier for electrons": "an error in a change of 1.63 eV, against a bar of 0.50 and 1.60 for predicting no change"}}, "known_limit": "Against 12 measured cases on GaN and SiC, ten of this method's conduction edges were within about 0.8 eV, as often high as low. MgO's was about 3 eV too low, and that of an oxide of Al and Ti 1.5 eV too high. So a change in the barrier for electrons between insulators was no better than predicting none.", "caveats": ["By our own rule, a cell is partly crystallised if its cations' strongest Bragg peak is over half a perfect crystal's. Glassy ones have 0.15 to 0.4 of it, and some lie between.", "The hybrid's gaps of these glasses can miss those of real films by about 2 eV either way. Silica's is 9.9 eV against a measured 8.9 (Afanas'ev and Stesmans, 2000), and MgO's barriers on GaN are 2.3 eV for holes and 0.1 for electrons, against a measured 1.2 and 2.8 (Supardan and colleagues, 2019)."], "against_photoemission": "This very pair wasn't compared. In the check's TiO₂ on GaN, the insulator's conduction edge over the channel's valence edge is 0.53 eV above one group's measured value, and the barrier for holes is 0.34 eV above one group's measured value. In the check's ZrO₂ on GaN, the insulator's conduction edge over the channel's valence edge is 0.32 eV below one group's measured value, and the barrier for holes is 0.75 eV above one group's measured value. Nitrogen moves the valence edge, and this design may miss by another amount.", "quench_ps": 13.8, "partly_crystallised": false, "strongest_bragg_peak_of_the_cations": 0.213, "barriers_ev": {"electrons": 0.868, "holes": -0.205}, "r2scan_gap_at_one_k_point_ev": 1.621, "largest_force_left_ev_angstrom": 0.093, "structure_from_learned_potential": {"lattice_angstrom": [[9.567, 5.524, 0.0], [-9.567, 5.524, 0.0], [0.0, 0.0, 45.387]], "sites_fractional": [["Ga", 0.0017, 0.5017, 0.6169], ["Ga", 0.1682, 0.8357, 0.6189], ["Ga", 0.004, 0.001, 0.6165], ["Ga", 0.1667, 0.3365, 0.6169], ["Ga", 0.339, 0.6686, 0.6177], ["Ga", 0.3367, 0.1763, 0.6177], ["Ga", 0.5042, 0.5063, 0.6181], ["Ga", 0.6739, 0.8367, 0.6185], ["Ga", 0.5023, 0.0034, 0.619], ["Ga", 0.6662, 0.3359, 0.6168], ["Ga", 0.8344, 0.6682, 0.6163], ["Ga", 0.8322, 0.1707, 0.6205], ["N", 0.171, 0.6695, 0.6046], ["N", 0.3348, 0.0054, 0.6055], ["N", 0.1686, 0.1706, 0.6032], ["N", 0.3357, 0.5018, 0.6041], ["N", 0.5058, 0.8377, 0.6048], ["N", 0.5024, 0.3394, 0.6032], ["N", 0.6691, 0.6694, 0.6031], ["N", 0.8383, 0.0071, 0.605], ["N", 0.6663, 0.1687, 0.6044], ["N", 0.8344, 0.501, 0.6035], ["N", 0.0023, 0.8332, 0.6036], ["N", 0.9985, 0.3338, 0.6038], ["Ga", 0.1674, 0.6671, 0.5611], ["Ga", 0.3337, 0.0009, 0.5615], ["Ga", 0.1672, 0.1674, 0.5605], ["Ga", 0.3338, 0.5001, 0.5608], ["Ga", 0.5012, 0.8342, 0.5613], ["Ga", 0.5002, 0.3343, 0.5606], ["Ga", 0.6667, 0.6669, 0.5605], ["Ga", 0.8339, 0.0015, 0.5614], ["Ga", 0.6669, 0.1667, 0.5612], ["Ga", 0.8333, 0.4999, 0.5605], ["Ga", 0.0006, 0.8332, 0.5606], ["Ga", 0.9992, 0.3326, 0.561], ["N", 0.0, 0.5, 0.5469], ["N", 0.1667, 0.8333, 0.5469], ["N", 0.0, 0.0, 0.5469], ["N", 0.1667, 0.3333, 0.5469], ["N", 0.3333, 0.6667, 0.5469], ["N", 0.3333, 0.1667, 0.5469], ["N", 0.5, 0.5, 0.5469], ["N", 0.6667, 0.8333, 0.5469], ["N", 0.5, 0.0, 0.5469], ["N", 0.6667, 0.3333, 0.5469], ["N", 0.8333, 0.6667, 0.5469], ["N", 0.8333, 0.1667, 0.5469], ["Ga", 0.0, 0.5, 0.5037], ["Ga", 0.1667, 0.8333, 0.5037], ["Ga", 0.0, 0.0, 0.5037], ["Ga", 0.1667, 0.3333, 0.5037], ["Ga", 0.3333, 0.6667, 0.5037], ["Ga", 0.3333, 0.1667, 0.5037], ["Ga", 0.5, 0.5, 0.5037], ["Ga", 0.6667, 0.8333, 0.5037], ["Ga", 0.5, 0.0, 0.5037], ["Ga", 0.6667, 0.3333, 0.5037], ["Ga", 0.8333, 0.6667, 0.5037], ["Ga", 0.8333, 0.1667, 0.5037], ["N", 0.1667, 0.6667, 0.4896], ["N", 0.3333, 1.0, 0.4896], ["N", 0.1667, 0.1667, 0.4896], ["N", 0.3333, 0.5, 0.4896], ["N", 0.5, 0.8333, 0.4896], ["N", 0.5, 0.3333, 0.4896], ["N", 0.6667, 0.6667, 0.4896], ["N", 0.8333, 1.0, 0.4896], ["N", 0.6667, 0.1667, 0.4896], ["N", 0.8333, 0.5, 0.4896], ["N", 0.0, 0.8333, 0.4896], ["N", 1.0, 0.3333, 0.4896], ["Ga", 0.1667, 0.6667, 0.4465], ["Ga", 0.3333, 1.0, 0.4465], ["Ga", 0.1667, 0.1667, 0.4465], ["Ga", 0.3333, 0.5, 0.4465], ["Ga", 0.5, 0.8333, 0.4465], ["Ga", 0.5, 0.3333, 0.4465], ["Ga", 0.6667, 0.6667, 0.4465], ["Ga", 0.8333, 1.0, 0.4465], ["Ga", 0.6667, 0.1667, 0.4465], ["Ga", 0.8333, 0.5, 0.4465], ["Ga", 0.0, 0.8333, 0.4465], ["Ga", 1.0, 0.3333, 0.4465], ["N", 0.0, 0.5, 0.4324], ["N", 0.1667, 0.8333, 0.4324], ["N", 0.0, 0.0, 0.4324], ["N", 0.1667, 0.3333, 0.4324], ["N", 0.3333, 0.6667, 0.4324], ["N", 0.3333, 0.1667, 0.4324], ["N", 0.5, 0.5, 0.4324], ["N", 0.6667, 0.8333, 0.4324], ["N", 0.5, 0.0, 0.4324], ["N", 0.6667, 0.3333, 0.4324], ["N", 0.8333, 0.6667, 0.4324], ["N", 0.8333, 0.1667, 0.4324], ["Ga", 0.0, 0.5, 0.3893], ["Ga", 0.1667, 0.8333, 0.3893], ["Ga", 0.0, 0.0, 0.3893], ["Ga", 0.1667, 0.3333, 0.3893], ["Ga", 0.3333, 0.6667, 0.3893], ["Ga", 0.3333, 0.1667, 0.3893], ["Ga", 0.5, 0.5, 0.3893], ["Ga", 0.6667, 0.8333, 0.3893], ["Ga", 0.5, 0.0, 0.3893], ["Ga", 0.6667, 0.3333, 0.3893], ["Ga", 0.8333, 0.6667, 0.3893], ["Ga", 0.8333, 0.1667, 0.3893], ["N", 0.1667, 0.6667, 0.3752], ["N", 0.3333, 1.0, 0.3752], ["N", 0.1667, 0.1667, 0.3752], ["N", 0.3333, 0.5, 0.3752], ["N", 0.5, 0.8333, 0.3752], ["N", 0.5, 0.3333, 0.3752], ["N", 0.6667, 0.6667, 0.3752], ["N", 0.8333, 1.0, 0.3752], ["N", 0.6667, 0.1667, 0.3752], ["N", 0.8333, 0.5, 0.3752], ["N", 0.0, 0.8333, 0.3752], ["N", 1.0, 0.3333, 0.3752], ["H", 0.3333, 1.0, 0.3527], ["H", 0.1667, 0.1667, 0.3527], ["H", 0.3333, 0.5, 0.3527], ["H", 0.5, 0.8333, 0.3527], ["H", 0.6667, 0.6667, 0.3527], ["H", 0.6667, 0.1667, 0.3527], ["H", 0.8333, 0.5, 0.3527], ["H", 0.0, 0.8333, 0.3527], ["H", 1.0, 0.3333, 0.3527], ["Ga", 0.9974, 0.4924, 0.004], ["Ga", 0.1631, 0.8313, 0.9988], ["Ga", 0.9978, 0.0024, 0.001], ["Ga", 0.1697, 0.3299, 0.0015], ["Ga", 0.3281, 0.666, 0.9962], ["Ga", 0.3345, 0.1637, 0.9993], ["Ga", 0.4973, 0.4967, 0.0009], ["Ga", 0.6622, 0.8245, 0.9985], ["Ga", 0.4953, 0.9929, 0.9981], ["Ga", 0.6677, 0.3323, 0.0002], ["Ga", 0.8293, 0.6656, 0.0006], ["Ga", 0.8287, 0.1589, 0.0017], ["N", 0.1645, 0.6653, 0.0137], ["N", 0.3308, 0.9964, 0.0131], ["N", 0.1699, 0.1646, 0.0146], ["N", 0.3329, 0.503, 0.0137], ["N", 0.4963, 0.8274, 0.0128], ["N", 0.5003, 0.3307, 0.0138], ["N", 0.6634, 0.662, 0.0144], ["N", 0.8255, 0.9903, 0.0147], ["N", 0.6616, 0.163, 0.014], ["N", 0.832, 0.4998, 0.0146], ["N", 0.9971, 0.8329, 0.0129], ["N", 0.9997, 0.3243, 0.015], ["Ga", 0.1682, 0.6677, 0.057], ["Ga", 0.3335, 0.9998, 0.0566], ["Ga", 0.1676, 0.1665, 0.0575], ["Ga", 0.3337, 0.5017, 0.0569], ["Ga", 0.4995, 0.8324, 0.0562], ["Ga", 0.5, 0.3328, 0.0571], ["Ga", 0.6663, 0.6667, 0.0573], ["Ga", 0.8317, 0.998, 0.0574], ["Ga", 0.6653, 0.1658, 0.057], ["Ga", 0.8324, 0.5, 0.0577], ["Ga", 0.0001, 0.8334, 0.0568], ["Ga", 0.0001, 0.3313, 0.058], ["N", 0.0, 0.5, 0.0713], ["N", 0.1667, 0.8333, 0.0713], ["N", 0.0, 0.0, 0.0713], ["N", 0.1667, 0.3333, 0.0713], ["N", 0.3333, 0.6667, 0.0713], ["N", 0.3333, 0.1667, 0.0713], ["N", 0.5, 0.5, 0.0713], ["N", 0.6667, 0.8333, 0.0713], ["N", 0.5, 0.0, 0.0713], ["N", 0.6667, 0.3333, 0.0713], ["N", 0.8333, 0.6667, 0.0713], ["N", 0.8333, 0.1667, 0.0713], ["Ga", 0.0, 0.5, 0.1144], ["Ga", 0.1667, 0.8333, 0.1144], ["Ga", 0.0, 0.0, 0.1144], ["Ga", 0.1667, 0.3333, 0.1144], ["Ga", 0.3333, 0.6667, 0.1144], ["Ga", 0.3333, 0.1667, 0.1144], ["Ga", 0.5, 0.5, 0.1144], ["Ga", 0.6667, 0.8333, 0.1144], ["Ga", 0.5, 0.0, 0.1144], ["Ga", 0.6667, 0.3333, 0.1144], ["Ga", 0.8333, 0.6667, 0.1144], ["Ga", 0.8333, 0.1667, 0.1144], ["N", 0.1667, 0.6667, 0.1286], ["N", 0.3333, 1.0, 0.1286], ["N", 0.1667, 0.1667, 0.1286], ["N", 0.3333, 0.5, 0.1286], ["N", 0.5, 0.8333, 0.1286], ["N", 0.5, 0.3333, 0.1286], ["N", 0.6667, 0.6667, 0.1286], ["N", 0.8333, 1.0, 0.1286], ["N", 0.6667, 0.1667, 0.1286], ["N", 0.8333, 0.5, 0.1286], ["N", 0.0, 0.8333, 0.1286], ["N", 1.0, 0.3333, 0.1286], ["Ga", 0.1667, 0.6667, 0.1717], ["Ga", 0.3333, 1.0, 0.1717], ["Ga", 0.1667, 0.1667, 0.1717], ["Ga", 0.3333, 0.5, 0.1717], ["Ga", 0.5, 0.8333, 0.1717], ["Ga", 0.5, 0.3333, 0.1717], ["Ga", 0.6667, 0.6667, 0.1717], ["Ga", 0.8333, 1.0, 0.1717], ["Ga", 0.6667, 0.1667, 0.1717], ["Ga", 0.8333, 0.5, 0.1717], ["Ga", 0.0, 0.8333, 0.1717], ["Ga", 1.0, 0.3333, 0.1717], ["N", 0.0, 0.5, 0.1858], ["N", 0.1667, 0.8333, 0.1858], ["N", 0.0, 0.0, 0.1858], ["N", 0.1667, 0.3333, 0.1858], ["N", 0.3333, 0.6667, 0.1858], ["N", 0.3333, 0.1667, 0.1858], ["N", 0.5, 0.5, 0.1858], ["N", 0.6667, 0.8333, 0.1858], ["N", 0.5, 0.0, 0.1858], ["N", 0.6667, 0.3333, 0.1858], ["N", 0.8333, 0.6667, 0.1858], ["N", 0.8333, 0.1667, 0.1858], ["Ga", 0.0, 0.5, 0.2289], ["Ga", 0.1667, 0.8333, 0.2289], ["Ga", 0.0, 0.0, 0.2289], ["Ga", 0.1667, 0.3333, 0.2289], ["Ga", 0.3333, 0.6667, 0.2289], ["Ga", 0.3333, 0.1667, 0.2289], ["Ga", 0.5, 0.5, 0.2289], ["Ga", 0.6667, 0.8333, 0.2289], ["Ga", 0.5, 0.0, 0.2289], ["Ga", 0.6667, 0.3333, 0.2289], ["Ga", 0.8333, 0.6667, 0.2289], ["Ga", 0.8333, 0.1667, 0.2289], ["N", 0.1667, 0.6667, 0.243], ["N", 0.3333, 1.0, 0.243], ["N", 0.1667, 0.1667, 0.243], ["N", 0.3333, 0.5, 0.243], ["N", 0.5, 0.8333, 0.243], ["N", 0.5, 0.3333, 0.243], ["N", 0.6667, 0.6667, 0.243], ["N", 0.8333, 1.0, 0.243], ["N", 0.6667, 0.1667, 0.243], ["N", 0.8333, 0.5, 0.243], ["N", 0.0, 0.8333, 0.243], ["N", 1.0, 0.3333, 0.243], ["H", 0.3333, 1.0, 0.2655], ["H", 0.1667, 0.1667, 0.2655], ["H", 0.3333, 0.5, 0.2655], ["H", 0.5, 0.8333, 0.2655], ["H", 0.6667, 0.6667, 0.2655], ["H", 0.6667, 0.1667, 0.2655], ["H", 0.8333, 0.5, 0.2655], ["H", 0.0, 0.8333, 0.2655], ["H", 1.0, 0.3333, 0.2655], ["O", 0.3798, 0.834, 0.9011], ["O", 0.7525, 0.6458, 0.7859], ["Zr", 0.6702, 0.3651, 0.8713], ["O", 0.5585, 0.6, 0.841], ["N", 0.1067, 0.4619, 0.7212], ["Zr", 0.9997, 0.056, 0.7363], ["Ti", 0.3166, 0.1945, 0.8469], ["O", 0.6955, 0.3387, 0.9583], ["O", 0.5933, 0.9721, 0.7742], ["O", 0.0602, 0.6022, 0.9184], ["Zr", 0.2699, 0.4477, 0.7475], ["N", 0.3409, 0.057, 0.7664], ["O", 0.1255, 0.7437, 0.7815], ["O", 0.2154, 0.4747, 0.8971], ["Zr", 0.3412, 0.8234, 0.6838], ["Zr", 0.1006, 0.9937, 0.8957], ["Ti", 0.713, 0.1064, 0.876], ["Ti", 0.8547, 0.5182, 0.6806], ["O", 0.9956, 0.0576, 0.9631], ["O", 0.0649, 0.0031, 0.6555], ["N", 0.3809, 0.7049, 0.7168], ["O", 0.9457, 0.148, 0.8672], ["N", 0.2013, 0.146, 0.8082], ["O", 0.9014, 0.1526, 0.7562], ["O", 0.3473, 0.2368, 0.6577], ["O", 0.2354, 0.5919, 0.774], ["Ti", 0.4393, 0.6097, 0.6912], ["N", 0.9106, 0.8612, 0.7059], ["Zr", 0.6221, 0.5963, 0.9272], ["O", 0.4647, 0.9758, 0.7144], ["O", 0.8663, 0.9901, 0.8122], ["N", 0.8209, 0.302, 0.8627], ["Zr", 0.003, 0.3391, 0.6865], ["O", 0.0918, 0.0198, 0.8539], ["Ti", 0.3418, 0.047, 0.7262], ["O", 0.8141, 0.1891, 0.6607], ["O", 0.9116, 0.9432, 0.9109], ["O", 0.3481, 0.1871, 0.9578], ["O", 0.719, 0.8303, 0.657], ["O", 0.9817, 0.2669, 0.9208], ["O", 0.6875, 0.5079, 0.7035], ["Ti", 0.0513, 0.1557, 0.8312], ["O", 0.0235, 0.9308, 0.7682], ["Zr", 0.1386, 0.4757, 0.9381], ["Ti", 0.5189, 0.371, 0.6806], ["Ti", 0.3335, 0.3163, 0.9382], ["N", 0.2213, 0.3092, 0.8536], ["O", 0.7091, 0.0084, 0.7079], ["N", 0.49, 0.9782, 0.9561], ["O", 0.3748, 0.0717, 0.828], ["Zr", 0.4017, 0.5323, 0.8683], ["O", 0.2108, 0.3586, 0.9603], ["O", 0.1678, 0.8567, 0.8952], ["Zr", 0.5724, 0.4899, 0.8069], ["Zr", 0.6523, 0.1415, 0.6934], ["O", 0.3281, 0.1107, 0.8814], ["O", 0.4814, 0.2292, 0.7074], ["O", 0.4986, 0.9971, 0.6601], ["Ti", 0.8692, 0.3397, 0.8251], ["O", 0.7224, 0.2006, 0.8021], ["O", 0.9764, 0.8054, 0.8168], ["O", 0.3111, 0.6038, 0.8388], ["O", 0.7029, 0.0165, 0.9132], ["Ti", 0.3249, 0.2442, 0.7761], ["Zr", 0.11, 0.6281, 0.7415], ["Ti", 0.5552, 0.1466, 0.7768], ["Zr", 0.3848, 0.9636, 0.8671], ["O", 0.0308, 0.5269, 0.8204], ["N", 0.5668, 0.3265, 0.7777], ["N", 0.6449, 0.1938, 0.7416], ["O", 0.7694, 0.4603, 0.8265], ["O", 0.1793, 0.8265, 0.6599], ["N", 0.1916, 0.2354, 0.7498], ["O", 0.7958, 0.1287, 0.9618], ["Zr", 0.6427, 0.1482, 0.9383], ["O", 0.9842, 0.4881, 0.6578], ["O", 0.2582, 0.8188, 0.8317], ["O", 0.5014, 0.3426, 0.8445], ["O", 0.4922, 0.4783, 0.9595], ["O", 0.4482, 0.418, 0.9054], ["O", 0.3753, 0.4391, 0.7078], ["Ti", 0.1013, 0.2831, 0.8869], ["O", 0.9015, 0.5172, 0.7602], ["O", 0.1739, 0.1966, 0.9116], ["O", 0.8178, 0.3546, 0.7025], ["N", 0.7389, 0.513, 0.9038], ["Ti", 0.211, 0.7769, 0.9268], ["N", 0.5962, 0.1703, 0.8934], ["Zr", 0.1924, 0.9408, 0.8034], ["O", 0.611, 0.7114, 0.7109], ["Ti", 0.1634, 0.1625, 0.6764], ["O", 0.7636, 0.887, 0.7605], ["O", 0.019, 0.167, 0.6984], ["O", 0.9789, 0.457, 0.964], ["Ti", 0.8612, 0.8488, 0.789], ["O", 0.1486, 0.3266, 0.6576], ["Ti", 0.8993, 0.077, 0.9342], ["Zr", 0.5046, 0.8165, 0.933], ["O", 0.5733, 0.9854, 0.8532], ["O", 0.9693, 0.2504, 0.8121], ["O", 0.9793, 0.6441, 0.7052], ["Ti", 0.0698, 0.8631, 0.6921], ["O", 0.6411, 0.7794, 0.9572], ["N", 0.4024, 0.4439, 0.7811], ["O", 0.1518, 0.8322, 0.9578], ["O", 0.8042, 0.6436, 0.9588], ["Ti", 0.2204, 0.6485, 0.8135], ["Zr", 0.9217, 0.6176, 0.8008], ["Ti", 0.7558, 0.7385, 0.6848], ["O", 0.3617, 0.6764, 0.6587], ["Ti", 0.792, 0.0799, 0.7867], ["O", 0.6487, 0.3481, 0.6579], ["Zr", 0.5857, 0.8693, 0.7357], ["Zr", 0.703, 0.397, 0.7419], ["N", 0.1865, 0.0532, 0.7067], ["Zr", 0.8608, 0.5227, 0.9385], ["O", 0.5314, 0.6818, 0.9022], ["O", 0.5237, 0.5289, 0.6593], ["O", 0.8449, 0.6622, 0.6576], ["O", 0.2074, 0.8365, 0.7178], ["N", 0.3066, 0.6697, 0.9525]]}, "structure_after_r2scan": {"lattice_angstrom": [[9.567, 5.524, 0.0], [-9.567, 5.524, 0.0], [0.0, 0.0, 45.387]], "sites_fractional": [["Ga", 0.0014, 0.5014, 0.617], ["Ga", 0.1687, 0.8356, 0.619], ["Ga", 0.0049, 0.0011, 0.6171], ["Ga", 0.1672, 0.3364, 0.6173], ["Ga", 0.339, 0.6687, 0.6176], ["Ga", 0.3372, 0.1763, 0.6181], ["Ga", 0.5047, 0.5066, 0.618], ["Ga", 0.6741, 0.8364, 0.6189], ["Ga", 0.5027, 0.003, 0.6191], ["Ga", 0.6658, 0.3354, 0.6173], ["Ga", 0.8348, 0.6683, 0.6166], ["Ga", 0.8322, 0.1702, 0.6205], ["N", 0.1709, 0.6694, 0.6045], ["N", 0.3353, 0.0055, 0.6054], ["N", 0.1692, 0.1705, 0.6034], ["N", 0.336, 0.5019, 0.604], ["N", 0.5063, 0.8376, 0.6047], ["N", 0.5026, 0.3395, 0.6033], ["N", 0.6701, 0.6699, 0.6031], ["N", 0.839, 0.0066, 0.6052], ["N", 0.6666, 0.1688, 0.6044], ["N", 0.8341, 0.5009, 0.6036], ["N", 0.003, 0.8337, 0.6037], ["N", 0.999, 0.3338, 0.6039], ["Ga", 0.1673, 0.6671, 0.5612], ["Ga", 0.3338, 0.001, 0.5617], ["Ga", 0.1672, 0.1674, 0.5608], ["Ga", 0.3338, 0.5001, 0.561], ["Ga", 0.5014, 0.8343, 0.5614], ["Ga", 0.5003, 0.3343, 0.5607], ["Ga", 0.6669, 0.6671, 0.5607], ["Ga", 0.8341, 0.0014, 0.5617], ["Ga", 0.6668, 0.1668, 0.5614], ["Ga", 0.8332, 0.4999, 0.5607], ["Ga", 0.0006, 0.8333, 0.5608], ["Ga", 0.9992, 0.3326, 0.5611], ["N", 0.0, 0.5, 0.5469], ["N", 0.1667, 0.8333, 0.5469], ["N", 0.0, 0.0, 0.5469], ["N", 0.1667, 0.3333, 0.5469], ["N", 0.3333, 0.6667, 0.5469], ["N", 0.3333, 0.1667, 0.5469], ["N", 0.5, 0.5, 0.5469], ["N", 0.6667, 0.8333, 0.5469], ["N", 0.5, 0.0, 0.5469], ["N", 0.6667, 0.3333, 0.5469], ["N", 0.8333, 0.6667, 0.5469], ["N", 0.8333, 0.1667, 0.5469], ["Ga", 0.0, 0.5, 0.5037], ["Ga", 0.1667, 0.8333, 0.5037], ["Ga", 0.0, 0.0, 0.5037], ["Ga", 0.1667, 0.3333, 0.5037], ["Ga", 0.3333, 0.6667, 0.5037], ["Ga", 0.3333, 0.1667, 0.5037], ["Ga", 0.5, 0.5, 0.5037], ["Ga", 0.6667, 0.8333, 0.5037], ["Ga", 0.5, 0.0, 0.5037], ["Ga", 0.6667, 0.3333, 0.5037], ["Ga", 0.8333, 0.6667, 0.5037], ["Ga", 0.8333, 0.1667, 0.5037], ["N", 0.1667, 0.6667, 0.4896], ["N", 0.3333, 1.0, 0.4896], ["N", 0.1667, 0.1667, 0.4896], ["N", 0.3333, 0.5, 0.4896], ["N", 0.5, 0.8333, 0.4896], ["N", 0.5, 0.3333, 0.4896], ["N", 0.6667, 0.6667, 0.4896], ["N", 0.8333, 1.0, 0.4896], ["N", 0.6667, 0.1667, 0.4896], ["N", 0.8333, 0.5, 0.4896], ["N", 0.0, 0.8333, 0.4896], ["N", 1.0, 0.3333, 0.4896], ["Ga", 0.1667, 0.6667, 0.4465], ["Ga", 0.3333, 1.0, 0.4465], ["Ga", 0.1667, 0.1667, 0.4465], ["Ga", 0.3333, 0.5, 0.4465], ["Ga", 0.5, 0.8333, 0.4465], ["Ga", 0.5, 0.3333, 0.4465], ["Ga", 0.6667, 0.6667, 0.4465], ["Ga", 0.8333, 1.0, 0.4465], ["Ga", 0.6667, 0.1667, 0.4465], ["Ga", 0.8333, 0.5, 0.4465], ["Ga", 0.0, 0.8333, 0.4465], ["Ga", 1.0, 0.3333, 0.4465], ["N", 0.0, 0.5, 0.4324], ["N", 0.1667, 0.8333, 0.4324], ["N", 0.0, 0.0, 0.4324], ["N", 0.1667, 0.3333, 0.4324], ["N", 0.3333, 0.6667, 0.4324], ["N", 0.3333, 0.1667, 0.4324], ["N", 0.5, 0.5, 0.4324], ["N", 0.6667, 0.8333, 0.4324], ["N", 0.5, 0.0, 0.4324], ["N", 0.6667, 0.3333, 0.4324], ["N", 0.8333, 0.6667, 0.4324], ["N", 0.8333, 0.1667, 0.4324], ["Ga", 0.0, 0.5, 0.3893], ["Ga", 0.1667, 0.8333, 0.3893], ["Ga", 0.0, 0.0, 0.3893], ["Ga", 0.1667, 0.3333, 0.3893], ["Ga", 0.3333, 0.6667, 0.3893], ["Ga", 0.3333, 0.1667, 0.3893], ["Ga", 0.5, 0.5, 0.3893], ["Ga", 0.6667, 0.8333, 0.3893], ["Ga", 0.5, 0.0, 0.3893], ["Ga", 0.6667, 0.3333, 0.3893], ["Ga", 0.8333, 0.6667, 0.3893], ["Ga", 0.8333, 0.1667, 0.3893], ["N", 0.1667, 0.6667, 0.3752], ["N", 0.3333, 1.0, 0.3752], ["N", 0.1667, 0.1667, 0.3752], ["N", 0.3333, 0.5, 0.3752], ["N", 0.5, 0.8333, 0.3752], ["N", 0.5, 0.3333, 0.3752], ["N", 0.6667, 0.6667, 0.3752], ["N", 0.8333, 1.0, 0.3752], ["N", 0.6667, 0.1667, 0.3752], ["N", 0.8333, 0.5, 0.3752], ["N", 0.0, 0.8333, 0.3752], ["N", 1.0, 0.3333, 0.3752], ["H", 0.3333, 1.0, 0.3527], ["H", 0.1667, 0.1667, 0.3527], ["H", 0.3333, 0.5, 0.3527], ["H", 0.5, 0.8333, 0.3527], ["H", 0.6667, 0.6667, 0.3527], ["H", 0.6667, 0.1667, 0.3527], ["H", 0.8333, 0.5, 0.3527], ["H", 0.0, 0.8333, 0.3527], ["H", 1.0, 0.3333, 0.3527], ["Ga", 0.9977, 0.4928, 0.0035], ["Ga", 0.1612, 0.8294, 0.9992], ["Ga", 0.9969, 0.0028, 0.0005], ["Ga", 0.1697, 0.3297, 0.0009], ["Ga", 0.3267, 0.6647, 0.9963], ["Ga", 0.3346, 0.1643, 0.9996], ["Ga", 0.4973, 0.497, 0.0007], ["Ga", 0.6603, 0.8248, 0.9983], ["Ga", 0.4942, 0.9924, 0.9986], ["Ga", 0.668, 0.3338, 0.0007], ["Ga", 0.8288, 0.6671, 0.0006], ["Ga", 0.8291, 0.1598, 0.0016], ["N", 0.1639, 0.6646, 0.0141], ["N", 0.3289, 0.9957, 0.0133], ["N", 0.1693, 0.1648, 0.0145], ["N", 0.3324, 0.5018, 0.0137], ["N", 0.4951, 0.8268, 0.0132], ["N", 0.5004, 0.3314, 0.0142], ["N", 0.6627, 0.6628, 0.0145], ["N", 0.8247, 0.9908, 0.0147], ["N", 0.662, 0.1639, 0.0142], ["N", 0.833, 0.5014, 0.0147], ["N", 0.9964, 0.834, 0.0133], ["N", 0.0001, 0.3248, 0.0149], ["Ga", 0.168, 0.6674, 0.057], ["Ga", 0.3331, 0.9996, 0.0566], ["Ga", 0.1674, 0.1667, 0.0573], ["Ga", 0.3335, 0.5016, 0.0567], ["Ga", 0.4993, 0.8321, 0.0562], ["Ga", 0.5, 0.3331, 0.0571], ["Ga", 0.666, 0.6668, 0.0572], ["Ga", 0.8315, 0.9979, 0.0572], ["Ga", 0.6653, 0.1658, 0.057], ["Ga", 0.8328, 0.5004, 0.0576], ["Ga", 0.9998, 0.8337, 0.0567], ["Ga", 0.0003, 0.3315, 0.0577], ["N", 0.0, 0.5, 0.0713], ["N", 0.1667, 0.8333, 0.0713], ["N", 0.0, 0.0, 0.0713], ["N", 0.1667, 0.3333, 0.0713], ["N", 0.3333, 0.6667, 0.0713], ["N", 0.3333, 0.1667, 0.0713], ["N", 0.5, 0.5, 0.0713], ["N", 0.6667, 0.8333, 0.0713], ["N", 0.5, 0.0, 0.0713], ["N", 0.6667, 0.3333, 0.0713], ["N", 0.8333, 0.6667, 0.0713], ["N", 0.8333, 0.1667, 0.0713], ["Ga", 0.0, 0.5, 0.1144], ["Ga", 0.1667, 0.8333, 0.1144], ["Ga", 0.0, 0.0, 0.1144], ["Ga", 0.1667, 0.3333, 0.1144], ["Ga", 0.3333, 0.6667, 0.1144], ["Ga", 0.3333, 0.1667, 0.1144], ["Ga", 0.5, 0.5, 0.1144], ["Ga", 0.6667, 0.8333, 0.1144], ["Ga", 0.5, 0.0, 0.1144], ["Ga", 0.6667, 0.3333, 0.1144], ["Ga", 0.8333, 0.6667, 0.1144], ["Ga", 0.8333, 0.1667, 0.1144], ["N", 0.1667, 0.6667, 0.1286], ["N", 0.3333, 1.0, 0.1286], ["N", 0.1667, 0.1667, 0.1286], ["N", 0.3333, 0.5, 0.1286], ["N", 0.5, 0.8333, 0.1286], ["N", 0.5, 0.3333, 0.1286], ["N", 0.6667, 0.6667, 0.1286], ["N", 0.8333, 1.0, 0.1286], ["N", 0.6667, 0.1667, 0.1286], ["N", 0.8333, 0.5, 0.1286], ["N", 0.0, 0.8333, 0.1286], ["N", 1.0, 0.3333, 0.1286], ["Ga", 0.1667, 0.6667, 0.1717], ["Ga", 0.3333, 1.0, 0.1717], ["Ga", 0.1667, 0.1667, 0.1717], ["Ga", 0.3333, 0.5, 0.1717], ["Ga", 0.5, 0.8333, 0.1717], ["Ga", 0.5, 0.3333, 0.1717], ["Ga", 0.6667, 0.6667, 0.1717], ["Ga", 0.8333, 1.0, 0.1717], ["Ga", 0.6667, 0.1667, 0.1717], ["Ga", 0.8333, 0.5, 0.1717], ["Ga", 0.0, 0.8333, 0.1717], ["Ga", 1.0, 0.3333, 0.1717], ["N", 0.0, 0.5, 0.1858], ["N", 0.1667, 0.8333, 0.1858], ["N", 0.0, 0.0, 0.1858], ["N", 0.1667, 0.3333, 0.1858], ["N", 0.3333, 0.6667, 0.1858], ["N", 0.3333, 0.1667, 0.1858], ["N", 0.5, 0.5, 0.1858], ["N", 0.6667, 0.8333, 0.1858], ["N", 0.5, 0.0, 0.1858], ["N", 0.6667, 0.3333, 0.1858], ["N", 0.8333, 0.6667, 0.1858], ["N", 0.8333, 0.1667, 0.1858], ["Ga", 0.0, 0.5, 0.2289], ["Ga", 0.1667, 0.8333, 0.2289], ["Ga", 0.0, 0.0, 0.2289], ["Ga", 0.1667, 0.3333, 0.2289], ["Ga", 0.3333, 0.6667, 0.2289], ["Ga", 0.3333, 0.1667, 0.2289], ["Ga", 0.5, 0.5, 0.2289], ["Ga", 0.6667, 0.8333, 0.2289], ["Ga", 0.5, 0.0, 0.2289], ["Ga", 0.6667, 0.3333, 0.2289], ["Ga", 0.8333, 0.6667, 0.2289], ["Ga", 0.8333, 0.1667, 0.2289], ["N", 0.1667, 0.6667, 0.243], ["N", 0.3333, 1.0, 0.243], ["N", 0.1667, 0.1667, 0.243], ["N", 0.3333, 0.5, 0.243], ["N", 0.5, 0.8333, 0.243], ["N", 0.5, 0.3333, 0.243], ["N", 0.6667, 0.6667, 0.243], ["N", 0.8333, 1.0, 0.243], ["N", 0.6667, 0.1667, 0.243], ["N", 0.8333, 0.5, 0.243], ["N", 0.0, 0.8333, 0.243], ["N", 1.0, 0.3333, 0.243], ["H", 0.3333, 1.0, 0.2655], ["H", 0.1667, 0.1667, 0.2655], ["H", 0.3333, 0.5, 0.2655], ["H", 0.5, 0.8333, 0.2655], ["H", 0.6667, 0.6667, 0.2655], ["H", 0.6667, 0.1667, 0.2655], ["H", 0.8333, 0.5, 0.2655], ["H", 0.0, 0.8333, 0.2655], ["H", 1.0, 0.3333, 0.2655], ["O", 0.3622, 0.8335, 0.9023], ["O", 0.7473, 0.6414, 0.7851], ["Zr", 0.6825, 0.3746, 0.8712], ["O", 0.5581, 0.5941, 0.8408], ["N", 0.1042, 0.4635, 0.7203], ["Zr", 0.991, 0.0535, 0.736], ["Ti", 0.3322, 0.196, 0.8447], ["O", 0.6969, 0.3418, 0.9595], ["O", 0.5885, 0.9633, 0.7743], ["O", 0.0557, 0.5948, 0.9169], ["Zr", 0.2685, 0.4519, 0.7458], ["N", 0.3387, 0.0575, 0.7656], ["O", 0.12, 0.7407, 0.7812], ["O", 0.2186, 0.4759, 0.8967], ["Zr", 0.3403, 0.823, 0.6838], ["Zr", 0.0844, 0.9958, 0.8893], ["Ti", 0.6912, 0.1037, 0.8776], ["Ti", 0.853, 0.5169, 0.6807], ["O", 0.9926, 0.0557, 0.9627], ["O", 0.0644, 0.0038, 0.656], ["N", 0.381, 0.7036, 0.7165], ["O", 0.9803, 0.1267, 0.867], ["N", 0.2194, 0.1635, 0.8064], ["O", 0.9006, 0.155, 0.7571], ["O", 0.3488, 0.2343, 0.6579], ["O", 0.2307, 0.5897, 0.7731], ["Ti", 0.4399, 0.6105, 0.6904], ["N", 0.9093, 0.858, 0.7062], ["Zr", 0.621, 0.6, 0.9271], ["O", 0.4667, 0.9746, 0.7142], ["O", 0.8668, 0.9892, 0.8117], ["N", 0.8221, 0.289, 0.8627], ["Zr", 0.0032, 0.3394, 0.686], ["O", 0.1086, 0.006, 0.8453], ["Ti", 0.3428, 0.0457, 0.7262], ["O", 0.8135, 0.1871, 0.6605], ["O", 0.9064, 0.9393, 0.9105], ["O", 0.3525, 0.1897, 0.9587], ["O", 0.7146, 0.8291, 0.6575], ["O", 0.9871, 0.2605, 0.9193], ["O", 0.6879, 0.5106, 0.7027], ["Ti", 0.0652, 0.1593, 0.8286], ["O", 0.0252, 0.9374, 0.7691], ["Zr", 0.1373, 0.4732, 0.9371], ["Ti", 0.5167, 0.371, 0.6805], ["Ti", 0.3357, 0.3155, 0.938], ["N", 0.2407, 0.3144, 0.8537], ["O", 0.7145, 0.0101, 0.7088], ["N", 0.4893, 0.9786, 0.9572], ["O", 0.3778, 0.0654, 0.8256], ["Zr", 0.4013, 0.5383, 0.8676], ["O", 0.21, 0.3556, 0.9598], ["O", 0.1382, 0.851, 0.8961], ["Zr", 0.5703, 0.4881, 0.8059], ["Zr", 0.6544, 0.1365, 0.6932], ["O", 0.3214, 0.0998, 0.8791], ["O", 0.4821, 0.2403, 0.7097], ["O", 0.4984, 0.9969, 0.66], ["Ti", 0.8707, 0.3331, 0.8252], ["O", 0.722, 0.1912, 0.8029], ["O", 0.9638, 0.7947, 0.8158], ["O", 0.312, 0.6119, 0.8383], ["O", 0.6984, 0.0185, 0.9136], ["Ti", 0.3272, 0.2473, 0.7727], ["Zr", 0.1032, 0.6286, 0.7408], ["Ti", 0.5526, 0.1428, 0.7777], ["Zr", 0.36, 0.944, 0.8643], ["O", 0.0302, 0.522, 0.8193], ["N", 0.569, 0.3239, 0.7783], ["N", 0.642, 0.1885, 0.7423], ["O", 0.7766, 0.459, 0.8277], ["O", 0.1796, 0.8268, 0.6598], ["N", 0.1863, 0.2397, 0.7492], ["O", 0.7985, 0.1339, 0.9619], ["Zr", 0.6414, 0.1508, 0.9398], ["O", 0.9824, 0.4872, 0.6575], ["O", 0.2327, 0.8086, 0.8321], ["O", 0.5153, 0.3395, 0.8442], ["O", 0.4927, 0.4789, 0.9598], ["O", 0.451, 0.4234, 0.9059], ["O", 0.3733, 0.4382, 0.7065], ["Ti", 0.1162, 0.2827, 0.8858], ["O", 0.8954, 0.5134, 0.759], ["O", 0.1817, 0.1917, 0.9106], ["O", 0.8146, 0.3516, 0.7022], ["N", 0.7427, 0.5201, 0.9046], ["Ti", 0.1936, 0.7745, 0.9253], ["N", 0.601, 0.1861, 0.8957], ["Zr", 0.1802, 0.9417, 0.8038], ["O", 0.6105, 0.7094, 0.7109], ["Ti", 0.1644, 0.1633, 0.6771], ["O", 0.7661, 0.8893, 0.7596], ["O", 0.0177, 0.1664, 0.6983], ["O", 0.9799, 0.4562, 0.9638], ["Ti", 0.859, 0.8455, 0.7889], ["O", 0.1506, 0.3276, 0.6577], ["Ti", 0.8953, 0.0745, 0.9337], ["Zr", 0.4926, 0.8129, 0.9331], ["O", 0.551, 0.9776, 0.8548], ["O", 0.9797, 0.2533, 0.8139], ["O", 0.9783, 0.6438, 0.7048], ["Ti", 0.0693, 0.8655, 0.6915], ["O", 0.634, 0.7817, 0.9575], ["N", 0.4068, 0.4466, 0.7785], ["O", 0.1343, 0.8105, 0.9591], ["O", 0.8014, 0.6461, 0.9594], ["Ti", 0.2149, 0.6465, 0.812], ["Zr", 0.9159, 0.6091, 0.7995], ["Ti", 0.7538, 0.7362, 0.6849], ["O", 0.3612, 0.6774, 0.6584], ["Ti", 0.7861, 0.071, 0.7862], ["O", 0.6466, 0.3455, 0.6581], ["Zr", 0.5831, 0.8659, 0.7355], ["Zr", 0.6926, 0.389, 0.7409], ["N", 0.1849, 0.053, 0.7072], ["Zr", 0.862, 0.5281, 0.9391], ["O", 0.5281, 0.686, 0.9021], ["O", 0.5239, 0.5291, 0.6589], ["O", 0.8469, 0.664, 0.6576], ["O", 0.2078, 0.8369, 0.7176], ["N", 0.3035, 0.6635, 0.9535]]}, "definitions": "The barrier for holes is the channel's valence edge less the insulator's, and that for electrons is the insulator's conduction edge less the channel's. By our own rule, the glass's valence edge passes over one filled level for every 20 anions, which in oxides usually puts it 0.2 to 0.7 eV under the highest, and with nitrogen can put it further. Its conduction edge passes over up to as many empty levels that are spread over fewer than ten atoms.", "run_times": ["r²SCAN and HSE06 on the channel's crystal (4 atoms): 11 s on 16 vCPUs (Intel Xeon).", "melt, quench and vibrations of the glass with PET-MAD, 6 runs (107 atoms): 2,692 to 2,924 s each on 4 vCPUs (AMD EPYC).", "r²SCAN relaxation of the glass in the DFT code, 6 runs (107 atoms): 212 to 533 s each on 16 vCPUs (AMD EPYC, Intel Xeon).", "levels of the glass in the DFT code, once with HSE06 and twice with dielectric-dependent PBE0, 6 runs (107 atoms): 325 to 610 s each on 16 vCPUs (AMD EPYC, Intel Xeon).", "melt and quench of the insulator on the channel with PET-MAD, 10 runs (289 atoms): 1,182 to 1,718 s each on 16 vCPUs (AMD EPYC).", "r²SCAN relaxation of the stack in the DFT code, 10 runs (379 atoms): 376 to 1,100 s each on 16 vCPUs (AMD EPYC, Intel Xeon)."]}